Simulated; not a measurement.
{"formula": "TiAl3", "space_group": "P6_3/mmc", "property": "relaxed structure and formation energy", "method": {"name": "r²SCAN", "program": "dft", "known_error": "On alloys and other crystals with few anions or none in our tests, it missed measured formation enthalpies by 0.05 eV per atom and volumes by 1.5% on average. Its competing phases and elements may have used one too. Put on one zero, their energies agreed within 0.13 meV per atom in nine of ten, but about one magnetic run in fifty ended in another state."}, "notes": ["A learned potential took the relaxation's first steps, and DFT finished it. No distortion of lower symmetry was looked for, except any that an order of spins or orbitals brings, so the crystal may be unstable against one.", "The hull is built from a list of measured and predicted phases of these elements, in the same method. Most of those were relaxed by a learned potential and then loosely by DFT, which in a few left the potential's cell as it was.", "In our tests the cohesive energies of 22 transition metals missed by 0.4 eV per atom on average, and a compound carries its elements' errors in proportion.", "The states at the Fermi level are averaged over about 0.1 eV.", "The formation energy is relative to ω-Ti (lower in r²SCAN than its usual form) and fcc Al."], "structure": {"cell": {"a": 5.545, "c": 4.681}, "sites": [["Ti", "2c", "1/3", "2/3", 0.25], ["Al", "6h", 0.8345, 0.669, 0.25]], "relaxed_in": "r²SCAN", "before_relaxation": {"source": "a calculated one from the Open Quantum Materials Database", "space_group": "P6_3/mmc", "cell": {"a": 5.564, "c": 4.727}, "sites": [["Ti", "2c", "1/3", "2/3", 0.25], ["Al", "6h", 0.8337, 0.6674, 0.25]]}}, "values": {"formation_energy_eV_per_atom": -0.35, "energy_above_hull_meV_per_atom": 90, "cohesive_energy_eV_per_atom": 4.22, "band_gap_eV": 0.0, "states_at_fermi_level_per_eV_per_atom": 0.54, "unenhanced_sommerfeld_coefficient_mJ_per_K2_per_mol_of_atoms": 1.28, "density_g_per_cm3": 3.43, "volume_Å3_per_atom": 15.58, "magnetic_order": "none", "dimensions_of_bonding": 3, "is_polar": false, "nearest_neighbours_Å": {"Al–Al": 2.75, "Ti–Al": 2.77}, "neighbours": {"Ti": "12 Al (6 at 2.77 and 6 at 2.84 Å) [anticuboctahedron]", "Al": "8 Al (2 at 2.75, 2 at 2.79 and 4 at 2.83 Å) and 4 Ti (2 at 2.77 and 2 at 2.84 Å) [anticuboctahedron]"}, "shortest_distances_of_other_pairs_Å": {"Ti–Ti": 3.97}, "lowest_mixture_of_other_formulas": [{"formula": "Ti3Al7", "space_group": "C2/m", "share_of_atoms": 0.833, "formation_energy_eV_per_atom": -0.445, "structure_is_from": "Alexandria"}, {"formula": "Al", "share_of_atoms": 0.167}], "energy_above_that_mixture_meV_per_atom": 21}, "measured": ["Measured on TiAl3 (phase not stated): band gap 0 eV (metallic, no gap).", "Measured on TiAl3 (I4/mmm): density 3.4 g/cm³.", "Measured on TiAl3 (I4/mmm): density 3.3 g/cm³.", "Measured on Al3Ti (DO22, I4/mmm): formation enthalpy -146.4 kJ/mol, or -0.3793 eV/atom (298 K).", "Measured on TiAl3 (I4/mmm): formation enthalpy -34 kcal/mol.", "Measured on TiAl3 (I4/mmm): formation enthalpy -35 kcal/mol (298 K)."], "notes_on_the_results": {"notes": ["The crystal lies 90 meV per atom above another structure of this formula, in space group I4/mmm. That structure has a formation energy of −0.440 eV per atom and 15.5 Å³ per atom, and is listed with 8 atoms in its primitive cell. On its own mesh of k-points, that structure's gap is zero in r²SCAN.", "No lower state came from starting with parallel or opposed spins. The relaxation ended with a net 0.09 μB in its cell of 8 atoms, which counts as only a trace, so the final run had no spin."]}, "run_times": {"relaxation_and_ground_state": ["The learned potential PET-MAD, first guess at the structure, which DFT may not use (8 atoms): 10 s on 4 vCPUs (Intel Xeon).", "r²SCAN single point, 7 runs (8 atoms): from 7 s (384 k-points, light settings) to 13 s (392 k-points, spin-polarised, light settings) on 4 vCPUs (AMD EPYC), summing to 66 s.", "r²SCAN single point, 4 runs (16 atoms, spin-polarised, light settings): from 6 s (196 k-points) to 13 s (192 k-points) on 16 vCPUs (AMD EPYC), summing to 35 s.", "r²SCAN relaxation, 3 runs (8 atoms): from 7 s (891 k-points, 4 steps) to 13 s (392 k-points, spin-polarised, 6 steps) on 16 vCPUs (AMD EPYC), summing to 32 s.", "r²SCAN single point with band energies (8 atoms, 441 k-points, bands at 152 k-points): 10 s on 4 vCPUs (AMD EPYC).", "Together these used 24 vCPU-minutes."]}}